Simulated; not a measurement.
{"material": "amorphous Si₆₃Al₃₇ oxide", "family": "silicate glasses and oxynitrides", "design": {"base": "Si", "second": "Al", "second_percent": 37, "third": null, "third_percent": 0, "fourth": null, "fourth_percent": 0, "nitrogen": 0}, "nominal_atomic_percent": {"Al": 13.14, "O": 64.48, "Si": 22.38}, "method": "One cell of this glass, which learned potentials quenched from the melt and DFT then relaxed. One cell's values scatter about the glass's. Springs kept the hot anions from pairing. So fast a quench leaves more disorder than a real glass has, and the composition may really crystallise or unmix. VASP then calculated the cells in r²SCAN+rVV10 at one k-point, without spin. A cell counts as relaxed if no force is over 0.15 eV/Å. A learned potential proposes how the ions follow a strain or a field, and directions in which it slides are pinned. That can leave one cell's modulus a fifth too high. The moduli are Voigt's averages, an upper bound. Neighbours are counted within 1.32 times the cation's usual distance to its three nearest anions, and their means are over the cations. The mean bond length averages each kind of bond's median. The formation energy is from the elements' crystals and molecules, whose runs had their own cutoff and k-meshes, with no correction. The electrons' responses are plain r²SCAN's. The spectrum is of independent electrons on a finer mesh, with the empty bands raised by HSE06's shift. Tauc's line is fitted where α is 30,000 to 200,000 per cm, and no gap is given where it ends well below the cells' lowest transitions. The index is at 633 nm, from ε∞ in a finite field, with that spectrum's dispersion.", "check_against_measurements": {"summary": "Against measurements on dense films and bulk glasses of oxides and oxynitrides, this method's mean error, and its root-mean-square error in a change, were: density 1% low and 5% (45 cases); Young's modulus 18% low and 21% (29 cases); index 1% high and 3% (34 cases); dielectric constant κ 3% low and 37% (76 cases); Tauc gap 13% low and 23% (31 cases, and 1 with no value). Over amorphous materials of all sorts, they were 1% high and 2% for 50 bond lengths, and 1% high and 13% for 53 coordination numbers. No formation energy or thermal conductivity was compared.", "properties": {"density": {"bar": "met", "least_change_taken_as_resolved": "12%"}, "Young's modulus": {"bar": "missed, with an error in a change of 21% (23% among films), against a bar of 11% and 64% for predicting no change", "least_change_taken_as_resolved": "26%"}, "refractive index": {"bar": "missed, with an error in a change of 4.1% among films, against a bar of 3.5% and 19% for predicting no change", "least_change_taken_as_resolved": "7%"}, "dielectric constant κ": {"bar": "missed, with an error in a change of 37% (45% among films), against a bar of 15% and 90% for predicting no change", "least_change_taken_as_resolved": "45%"}, "Tauc gap": {"bar": "missed, with an error in a change of 23%, against a bar of 9% and 39% for predicting no change", "least_change_taken_as_resolved": "26%"}, "mean bond length": {"bar": "missed, with an error in a change of 2.7% among films, against a bar of 2% and 22% for predicting no change", "least_change_taken_as_resolved": "4%"}, "mean coordination number": {"bar": "missed, with an error in a change of 13% (15% among films), against a bar of 10% and 69% for predicting no change", "least_change_taken_as_resolved": "17%"}}}, "atoms_in_the_cell": {"Al": 14, "O": 65, "Si": 22}, "density_g_per_cm3": 2.513, "youngs_modulus_gpa": 81.681, "mean_coordination": 4.056, "mean_bond_length_angstrom": 1.688, "formation_energy_ev_per_atom": -2.992, "static_dielectric_constant": 5.079, "refractive_index": 1.541, "tauc_gap_ev": 6.019, "bulk_modulus_gpa": 51.949, "shear_modulus_gpa": 32.991, "electronic_dielectric_constant": 2.344, "hse06_gap_between_levels_at_gamma_ev": 5.399, "failures": [], "structure_from_the_learned_potential": {"cubic_cell_side_angstrom": 11.072, "positions_angstrom": {"Al": [[0.373, 2.785, 9.605], [2.544, 5.905, 4.971], [2.611, 1.005, 10.656], [3.603, 6.541, 10.594], [6.35, 9.865, 2.333], [4.959, 2.072, 9.9], [7.411, 6.957, 2.942], [6.879, 2.01, 2.86], [8.56, 9.122, 8.833], [10.581, 0.114, 10.001], [4.346, 6.118, 2.354], [8.685, 9.686, 4.19], [1.786, 9.257, 6.318], [3.833, 9.172, 1.218]], "O": [[7.342, 0.341, 2.023], [4.788, 9.131, 3.014], [3.707, 2.645, 4.677], [1.621, 5.898, 6.392], [9.965, 8.37, 9.433], [2.441, 5.34, 10.675], [3.806, 2.167, 0.283], [7.053, 4.593, 10.731], [5.161, 9.632, 9.203], [3.971, 3.049, 7.117], [10.533, 1.333, 6.551], [5.946, 3.9, 5.326], [3.107, 8.015, 9.575], [2.139, 1.16, 6.846], [8.011, 1.389, 7.09], [7.596, 1.752, 4.397], [0.192, 6.401, 3.916], [2.983, 8.773, 5.15], [4.202, 4.474, 1.827], [5.063, 6.136, 9.889], [9.445, 10.673, 8.459], [0.77, 8.173, 7.134], [7.598, 10.454, 5.367], [2.48, 9.263, 2.357], [2.967, 9.574, 7.888], [9.405, 2.015, 1.781], [3.144, 6.902, 3.484], [4.14, 5.583, 5.445], [9.566, 10.705, 3.084], [5.819, 6.108, 3.448], [10.076, 6.328, 6.199], [2.966, 10.26, 10.812], [6.046, 0.804, 10.214], [9.283, 4.737, 1.148], [0.93, 1.321, 10.528], [7.472, 8.761, 3.097], [7.553, 9.634, 10.159], [2.547, 2.488, 2.426], [5.025, 7.594, 7.484], [5.661, 1.341, 6.02], [8.894, 6.174, 10.112], [7.608, 8.158, 7.735], [1.771, 4.396, 4.113], [8.652, 6.25, 3.879], [0.248, 6.737, 11.03], [0.897, 10.472, 5.53], [6.64, 6.515, 5.808], [5.368, 3.546, 9.23], [5.478, 9.82, 0.736], [6.778, 5.595, 8.177], [1.595, 3.145, 8.436], [4.041, 7.347, 1.043], [10.044, 1.82, 9.057], [10.302, 3.907, 3.322], [7.428, 6.655, 1.254], [1.107, 5.122, 1.796], [9.755, 8.486, 4.768], [11.069, 6.095, 8.553], [0.816, 10.079, 9.412], [5.205, 2.029, 2.438], [9.67, 10.952, 0.382], [1.098, 1.899, 4.573], [0.141, 4.073, 10.65], [7.547, 3.575, 2.553], [3.467, 1.385, 9.08]], "Si": [[10.3, 6.871, 9.765], [9.857, 6.906, 4.704], [0.356, 6.618, 7.069], [9.111, 3.554, 2.235], [4.273, 8.613, 8.398], [6.613, 6.985, 7.363], [9.449, 1.058, 7.713], [4.878, 2.75, 5.804], [0.957, 5.285, 0.191], [8.157, 5.565, 0.328], [5.663, 5.488, 5.032], [0.86, 0.936, 5.856], [2.28, 2.786, 3.987], [6.067, 4.953, 9.496], [0.421, 4.97, 3.213], [2.762, 2.267, 7.834], [6.149, 10.293, 10.326], [3.281, 8.604, 3.599], [9.102, 0.412, 1.782], [4.015, 2.873, 1.797], [2.244, 9.501, 9.48], [7.242, 0.924, 5.7]]}}, "structure_relaxed_by_dft": {"cubic_cell_side_angstrom": 11.039, "positions_angstrom": {"Al": [[0.362, 2.796, 9.584], [2.545, 5.878, 4.966], [2.592, 0.999, 10.628], [3.599, 6.519, 10.548], [6.324, 9.836, 2.332], [4.944, 2.052, 9.857], [7.385, 6.943, 2.943], [6.862, 2.002, 2.85], [8.544, 9.097, 8.814], [10.548, 0.136, 9.966], [4.329, 6.101, 2.343], [8.666, 9.661, 4.191], [1.787, 9.237, 6.307], [3.803, 9.15, 1.202]], "O": [[7.318, 0.336, 2.014], [4.784, 9.113, 3.023], [3.687, 2.624, 4.647], [1.615, 5.831, 6.383], [9.972, 8.363, 9.388], [2.438, 5.314, 10.618], [3.804, 2.147, 0.275], [7.042, 4.57, 10.693], [5.15, 9.589, 9.177], [3.953, 3.03, 7.088], [10.467, 1.325, 6.515], [5.936, 3.87, 5.296], [3.09, 7.987, 9.53], [2.103, 1.15, 6.822], [7.95, 1.419, 7.084], [7.582, 1.738, 4.382], [0.213, 6.392, 3.92], [2.993, 8.762, 5.154], [4.184, 4.459, 1.817], [5.069, 6.132, 9.854], [9.391, 10.657, 8.44], [0.81, 8.123, 7.133], [7.593, 10.418, 5.381], [2.47, 9.243, 2.359], [2.972, 9.559, 7.849], [9.365, 2.021, 1.782], [3.135, 6.881, 3.483], [4.139, 5.56, 5.441], [9.546, 10.68, 3.087], [5.801, 6.091, 3.434], [10.045, 6.303, 6.195], [2.949, 10.222, 10.781], [6.046, 0.794, 10.164], [9.247, 4.755, 1.17], [0.916, 1.336, 10.509], [7.452, 8.742, 3.102], [7.535, 9.564, 10.153], [2.527, 2.468, 2.399], [5.024, 7.563, 7.442], [5.62, 1.305, 5.976], [8.864, 6.193, 10.1], [7.61, 8.13, 7.707], [1.778, 4.379, 4.098], [8.643, 6.231, 3.855], [0.262, 6.739, 11.009], [0.862, 10.419, 5.508], [6.646, 6.491, 5.773], [5.345, 3.531, 9.193], [5.453, 9.796, 0.739], [6.775, 5.561, 8.134], [1.586, 3.143, 8.419], [4.02, 7.328, 1.032], [10.007, 1.836, 9.026], [10.282, 3.9, 3.323], [7.371, 6.653, 1.253], [1.124, 5.12, 1.794], [9.736, 8.464, 4.77], [11.036, 6.054, 8.546], [0.82, 10.092, 9.342], [5.188, 2.009, 2.436], [9.638, 10.927, 0.375], [1.076, 1.88, 4.543], [0.115, 4.075, 10.638], [7.51, 3.581, 2.56], [3.447, 1.362, 9.05]], "Si": [[10.28, 6.863, 9.744], [9.838, 6.886, 4.698], [0.367, 6.574, 7.063], [9.078, 3.56, 2.245], [4.268, 8.581, 8.355], [6.613, 6.959, 7.33], [9.394, 1.076, 7.693], [4.856, 2.727, 5.774], [0.961, 5.278, 0.192], [8.118, 5.566, 0.336], [5.658, 5.463, 5.011], [0.828, 0.92, 5.828], [2.26, 2.767, 3.961], [6.057, 4.933, 9.455], [0.434, 4.963, 3.208], [2.742, 2.253, 7.808], [6.137, 10.249, 10.299], [3.279, 8.587, 3.601], [9.078, 0.413, 1.779], [4.004, 2.857, 1.783], [2.236, 9.48, 9.43], [7.213, 0.92, 5.689]]}}, "run_times": ["melt and quench on the learned potential PET-MAD-S 1.6 (with VASP's single points, to correct its pressure), 5 runs (96 to 104 atoms): 5,794 to 7,646 s each on 4 vCPUs (AMD EPYC).", "r²SCAN+rVV10 relaxation in VASP, 6 runs (96 to 104 atoms): 206 to 444 s each on 16 vCPUs (AMD EPYC, Intel Xeon).", "r²SCAN response to a field in VASP, 4 runs (96 to 104 atoms): 847 to 1,836 s each on 16 vCPUs (AMD EPYC, Intel Xeon).", "r²SCAN+rVV10 force constants in VASP, 4 runs (96 to 104 atoms): 423 to 668 s each on 16 vCPUs (AMD EPYC, Intel Xeon).", "r²SCAN+rVV10 elastic constants in VASP, 6 runs (96 to 104 atoms): 647 to 1,533 s each on 16 vCPUs (AMD EPYC, Intel Xeon).", "HSE06 levels in VASP, 4 runs (96 to 104 atoms): 106 to 157 s each on 16 vCPUs (AMD EPYC, Intel Xeon).", "r²SCAN optical spectrum in VASP, 4 runs (96 to 104 atoms): 312 to 807 s each on 16 vCPUs (AMD EPYC, Intel Xeon).", "r²SCAN response to a field in VASP (again, by damped steps, as the Born charges had missed their sum rule), 2 runs (96 to 101 atoms): 926 to 1,454 s each on 16 vCPUs (AMD EPYC, Intel Xeon).", "melt and quench on the learned potential PET-MAD-S 1.6 (101 atoms): 3,654 s on 4 vCPUs (Intel Xeon)."]}